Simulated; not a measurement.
{"material": "amorphous SiO₂/largely crystalline HfO₂ with an oxide layer of 50% B and 50% Sc, at 10.9×10¹⁴ cations/cm²", "family": "thinner and thicker dipole layers between amorphous silica and largely crystalline hafnia", "design": {"dopant": "Sc", "codopant": "B", "share": 50, "cations": 12}, "added_cations_1e14_per_cm2": {"B": 5.44, "Sc": 5.44}, "method": "Learned potentials made this structure. NEP89 quenched the two films, and PET-MAD relaxed them, and then, with every mass set to 25 u, melted the middle of the stack at 5000 K, held it at 3200 K for 4.5 ps, cooled it to 1400 K in 9 ps and then to 100 K, and relaxed it. r²SCAN at 500 eV (PAW, Γ point, dipole correction) then relaxed it for up to 12 steps, towards 0.12 eV/Å. Atoms tagged 0 stayed where the potentials put them, and those tagged 2 moved as one body. The undoped stacks' and crystalline oxides' values were calculated beforehand in the DFT code, with the same PAW files. A threshold shift is the vacuum step of a blank, which is the same stack with a layer of HfO₂, less this stack's. The blank's layer has as many cations as this one. What HSE06 adds to the blank is taken from a blank with eight. No cell was tested for whether bonds still join the silica to the hafnia.", "check_against_measurements": "At this dose the method failed its check. With La, Al and Y, mean shifts from the blank were 0.37 V off, where predicting no shift gives 0.29, though the three came out in the measured order. From the stack with no layer, which wasn't the check's zero, they were 0.20 V off. The measured values were interpolated or scaled from other doses, and the other elements and quantities are unchecked at this one. No measured shift was compared for B. Measured with Sc alone, in other stacks: −0.05 V for a whole film of its oxide, with fixed charge taken out (Adachi et al., ECS Transactions 11(4), 157, 2007).", "limits": "There is no silicon channel, gate metal or fixed charge, and the layer was put at the interface by hand. The potentials have no explicit long-range electrostatics. PET-MAD's energies favour large dipoles more than r²SCAN's do, so it probably exaggerates differences between layers. The slab's free faces can set its gap. The melt's height is fixed by an assumed volume for each oxide, which the added thickness mostly repeats.", "note": "This is one small glass. Its step scatters from glass to glass by 0.6 to 1.2 V, depending on the layer, so only the mean of many is a prediction. A state's shares are as the DFT code divides it among the atoms, and another division would give other shares.", "zero_of_the_shifts": "The blank only adds HfO₂ to HfO₂, which should shift nothing, yet its vacuum step lies 0.41 ± 0.05 V from that of the stack with no layer, for an unknown cause. So the zero of these shifts is unsure by about that much, and those from the blank were mostly more negative than the measured ones. This layer's mean shift is negative from the blank and positive from the stack with no layer, so the calculation doesn't show which way it moves a threshold.", "threshold_shift_of_all_cells_V": {"mean": -0.246, "standard_error": 0.081, "cells": 127, "mean_from_the_stack_with_no_layer": 0.161}, "r2SCAN": {"vacuum_step_hafnia_less_silica_eV": -1.523, "slab_gap_eV": 4.168, "highest_filled_state_shares": {"O": 0.94, "Si": 0.0, "Hf": 0.05, "B": 0.0, "Sc": 0.02}, "lowest_empty_state_shares": {"O": 0.25, "Si": 0.01, "Hf": 0.07, "B": 0.01, "Sc": 0.66}, "threshold_shift_V": 1.43, "largest_force_left_eV_per_angstrom": 0.098, "dopants": {"B": {"effective_coordination_number": 2.92, "oxygen_bond_angstrom": 1.367, "share_of_its_oxygens_on_Si": 0.0, "share_of_its_oxygens_on_Hf": 0.75}, "Sc": {"effective_coordination_number": 4.6, "oxygen_bond_angstrom": 2.044, "share_of_its_oxygens_on_Si": 0.44, "share_of_its_oxygens_on_Hf": 0.52}}, "Si_O_Si_bridges": 41, "oxygens_on_one_Si": 14, "O_O_bonds": 0}, "HSE06_on_that_structure": {"vacuum_step_hafnia_less_silica_eV": -1.625, "slab_gap_eV": 5.344}, "structure_from_the_learned_potentials": {"cell_angstrom": [10.5, 10.5, 30.0], "elements": "O O O O Si O O Si O O O Si O O Si O O Si O O O O O O O O O O Si O Si O Si O O Si O Si O O O O Si O Si O O Si O O Si Si Si O O Si O O O O O Si Si O Si Si O Si Si Si O O O O O O O O O O O Hf Hf O Hf Hf O O O O O O O O O O O O O Hf O Hf O Hf O O O Hf O O O O Hf O O O O O Hf O Hf O Hf Hf Hf Hf Hf Hf Hf Hf O O O Hf Hf O O Hf O O O Hf O Hf O B O O O Sc O O B O Sc Sc O B O O Sc O B O O O Sc Sc B O O B O O", "tags": "101111010100111100110011010010011000100010010101010101110000000101001001112111112221212111222121222222121211122211112212112111112122122222221112111111111111111111111111111111", "positions_angstrom": [[1.222, 1.756, 10.177], [8.316, 8.392, 5.579], [2.137, 7.952, 11.337], [10.213, 2.331, 12.188], [1.042, 8.482, 15.205], [8.92, 4.582, 12.324], [6.318, 6.711, 5.401], [2.635, 0.662, 15.897], [1.421, 1.264, 5.655], [5.437, 1.493, 10.311], [6.534, 1.057, 6.08], [5.37, 5.598, 6.092], [3.589, 9.979, 10.213], [4.214, 5.279, 9.834], [6.907, 8.231, 11.076], [2.86, 3.968, 16.754], [9.181, 1.003, 5.721], [1.27, 0.757, 8.952], [7.353, 8.319, 12.616], [7.713, 2.19, 11.608], [0.269, 9.429, 5.855], [5.67, 9.144, 5.887], [9.74, 7.16, 12.54], [3.21, 7.584, 8.987], [2.613, 5.385, 7.696], [6.114, 4.049, 10.988], [7.86, 4.992, 8.257], [8.038, 2.604, 7.437], [5.236, 5.407, 11.091], [3.978, 0.631, 5.856], [2.709, 4.539, 6.311], [9.451, 6.095, 10.242], [2.559, 8.739, 9.956], [3.137, 3.019, 6.609], [5.168, 0.045, 8.153], [8.206, 8.943, 8.48], [1.27, 9.643, 9.456], [0.126, 0.5, 6.238], [1.202, 4.577, 5.719], [2.591, 0.856, 8.025], [8.9, 5.903, 15.31], [9.595, 8.329, 7.901], [6.825, 8.054, 6.162], [6.142, 6.761, 10.92], [2.78, 1.459, 6.524], [1.057, 0.122, 12.293], [8.992, 4.563, 5.917], [9.947, 5.764, 11.764], [10.44, 6.802, 5.927], [5.389, 2.29, 12.833], [10.389, 5.257, 6.4], [1.138, 1.653, 11.822], [3.793, 6.082, 8.536], [8.174, 8.578, 10.062], [9.306, 3.554, 9.956], [6.131, 2.479, 11.39], [3.939, 5.173, 5.424], [8.042, 10.459, 7.914], [7.034, 8.044, 7.791], [0.086, 0.824, 7.85], [4.993, 6.322, 7.493], [9.786, 8.22, 6.286], [7.77, 4.099, 6.907], [5.953, 9.44, 10.594], [9.235, 4.966, 9.126], [5.05, 10.497, 9.778], [6.305, 4.276, 6.249], [5.329, 0.082, 6.53], [9.024, 3.144, 11.507], [7.97, 1.132, 6.802], [10.423, 5.112, 8.034], [2.735, 4.868, 14.496], [5.119, 7.857, 14.948], [4.665, 3.78, 21.0], [5.689, 7.255, 24.545], [1.706, 0.134, 20.11], [9.963, 3.754, 20.87], [1.877, 7.679, 20.073], [0.131, 4.744, 18.555], [3.391, 0.279, 17.298], [8.452, 2.004, 22.783], [1.732, 9.001, 24.171], [4.318, 0.252, 23.072], [9.63, 8.948, 18.887], [9.565, 3.754, 23.072], [0.41, 5.546, 20.442], [5.73, 5.499, 22.589], [4.076, 6.996, 20.85], [7.11, 9.698, 18.992], [6.979, 7.05, 20.594], [8.131, 7.25, 24.598], [2.879, 0.252, 24.596], [3.203, 5.502, 22.784], [9.872, 7.208, 20.925], [0.438, 7.254, 24.543], [8.603, 6.054, 18.291], [5.689, 3.751, 24.547], [0.481, 9.0, 22.586], [2.88, 3.751, 24.599], [1.731, 5.501, 24.171], [8.13, 0.251, 24.596], [6.984, 9.001, 24.173], [7.098, 4.222, 20.207], [1.732, 2.0, 24.172], [2.355, 5.431, 20.241], [0.48, 5.502, 22.585], [9.749, 0.298, 20.877], [0.389, 8.999, 20.406], [1.734, 7.677, 13.94], [3.202, 2.003, 22.783], [8.454, 9.001, 22.782], [8.451, 5.503, 22.781], [8.434, 7.594, 14.16], [6.946, 4.128, 17.366], [8.568, 0.867, 16.716], [0.845, 4.667, 15.988], [8.13, 3.753, 24.599], [5.73, 1.994, 22.59], [4.838, 3.84, 17.248], [0.479, 1.993, 22.587], [8.482, 3.815, 18.824], [7.557, 1.998, 19.342], [6.982, 2.0, 24.174], [3.329, 0.95, 19.13], [5.894, 2.28, 20.45], [5.669, 5.616, 20.538], [7.515, 4.348, 15.48], [0.858, 3.08, 17.438], [4.317, 3.753, 23.076], [0.509, 1.844, 20.471], [2.88, 7.251, 24.597], [5.73, 9.0, 22.589], [10.002, 2.146, 18.76], [9.568, 0.253, 23.07], [6.982, 5.502, 24.174], [3.202, 9.002, 22.782], [0.439, 3.754, 24.541], [4.317, 7.254, 23.073], [5.69, 0.253, 24.545], [0.438, 0.252, 24.543], [1.365, 1.615, 16.273], [7.736, 7.849, 19.019], [4.818, 2.395, 18.607], [9.568, 7.252, 23.07], [9.21, 3.237, 16.623], [6.055, 8.886, 15.107], [1.981, 9.793, 15.333], [2.009, 2.506, 19.141], [5.489, 3.458, 15.374], [8.576, 0.334, 18.664], [4.87, 5.491, 18.555], [0.767, 7.626, 16.522], [8.587, 2.028, 16.119], [4.954, 5.969, 16.341], [0.641, 8.774, 12.485], [3.663, 3.242, 13.568], [3.647, 1.556, 14.945], [2.171, 4.592, 15.689], [7.812, 2.355, 14.98], [4.27, 5.286, 12.402], [2.469, 6.226, 12.747], [2.345, 2.5, 12.454], [2.82, 6.718, 20.375], [0.982, 5.327, 11.913], [6.525, 5.949, 14.539], [4.586, 0.701, 20.666], [10.132, 6.087, 16.929], [5.819, 1.495, 14.653], [5.544, 6.597, 15.204], [7.332, 8.549, 15.462], [10.088, 8.834, 14.461], [5.318, 6.434, 17.627], [6.09, 7.453, 17.86], [5.691, 10.142, 14.874]]}, "structure_after_r2SCAN": {"cell_angstrom": [10.5, 10.5, 30.0], "elements": "O O O O Si O O Si O O O Si O O Si O O Si O O O O O O O O O O Si O Si O Si O O Si O Si O O O O Si O Si O O Si O O Si Si Si O O Si O O O O O Si Si O Si Si O Si Si Si O O O O O O O O O O O Hf Hf O Hf Hf O O O O O O O O O O O O O Hf O Hf O Hf O O O Hf O O O O Hf O O O O O Hf O Hf O Hf Hf Hf Hf Hf Hf Hf Hf O O O Hf Hf O O Hf O O O Hf O Hf O B O O O Sc O O B O Sc Sc O B O O Sc O B O O O Sc Sc B O O B O O", "tags": "101111010100111100110011010010011000100010010101010101110000000101001001112111112221212111222121222222121211122211112212112111112122122222221112111111111111111111111111111111", "positions_angstrom": [[1.194, 1.815, 10.125], [8.316, 8.392, 5.579], [2.186, 8.027, 11.298], [10.219, 2.4, 12.195], [1.134, 8.928, 15.084], [8.947, 4.679, 12.353], [6.318, 6.711, 5.401], [2.574, 1.154, 15.897], [1.421, 1.264, 5.655], [5.428, 1.588, 10.338], [6.534, 1.057, 6.08], [5.37, 5.598, 6.092], [3.597, 10.04, 10.193], [4.236, 5.323, 9.844], [6.917, 8.351, 11.059], [2.781, 4.548, 16.7], [9.181, 1.003, 5.721], [1.27, 0.757, 8.952], [7.364, 8.593, 12.571], [7.696, 2.286, 11.675], [0.269, 9.429, 5.855], [5.67, 9.144, 5.887], [9.72, 7.302, 12.522], [3.231, 7.612, 8.957], [2.613, 5.385, 7.696], [6.16, 4.169, 10.981], [7.86, 4.992, 8.257], [8.038, 2.604, 7.437], [5.267, 5.517, 11.083], [3.978, 0.631, 5.856], [2.709, 4.539, 6.311], [9.447, 6.12, 10.232], [2.601, 8.781, 9.911], [3.137, 3.019, 6.609], [5.168, 0.045, 8.153], [8.206, 8.943, 8.48], [1.271, 9.657, 9.468], [0.126, 0.5, 6.238], [1.202, 4.577, 5.719], [2.591, 0.856, 8.025], [8.86, 6.428, 15.413], [9.595, 8.329, 7.901], [6.825, 8.054, 6.162], [6.16, 6.878, 10.943], [2.78, 1.459, 6.524], [1.162, 0.248, 12.237], [8.992, 4.563, 5.917], [9.943, 5.884, 11.774], [10.44, 6.802, 5.927], [5.347, 2.525, 12.842], [10.389, 5.257, 6.4], [1.155, 1.778, 11.77], [3.793, 6.082, 8.536], [8.199, 8.624, 10.061], [9.284, 3.58, 9.985], [6.126, 2.6, 11.41], [3.939, 5.173, 5.424], [8.042, 10.459, 7.914], [7.034, 8.044, 7.791], [0.086, 0.824, 7.85], [4.993, 6.322, 7.493], [9.786, 8.22, 6.286], [7.77, 4.099, 6.907], [5.976, 9.541, 10.54], [9.235, 4.966, 9.126], [5.05, 10.593, 9.77], [6.305, 4.276, 6.249], [5.329, 0.082, 6.53], [9.018, 3.227, 11.552], [7.97, 1.132, 6.802], [10.423, 5.112, 8.034], [2.7, 5.177, 14.385], [5.291, 8.504, 14.878], [4.395, 4.64, 20.902], [5.393, 8.163, 24.449], [1.561, 0.932, 20.144], [9.659, 4.623, 20.727], [1.535, 8.391, 20.017], [0.223, 5.338, 18.411], [3.29, 0.784, 17.321], [8.156, 2.912, 22.687], [1.436, 9.909, 24.076], [4.022, 1.16, 22.976], [9.569, 9.805, 18.777], [9.27, 4.662, 22.976], [0.032, 6.447, 20.218], [5.434, 6.406, 22.493], [3.769, 7.781, 20.715], [7.008, 10.36, 19.092], [6.72, 7.85, 20.618], [7.835, 8.158, 24.502], [2.583, 1.159, 24.5], [2.907, 6.41, 22.688], [9.487, 8.175, 20.837], [0.142, 8.162, 24.448], [8.897, 6.758, 18.665], [5.393, 4.659, 24.451], [0.185, 9.908, 22.491], [2.584, 4.659, 24.504], [1.435, 6.409, 24.076], [7.834, 1.159, 24.5], [6.688, 9.908, 24.077], [6.833, 5.005, 20.122], [1.436, 2.907, 24.076], [2.016, 6.172, 20.173], [0.184, 6.41, 22.49], [9.559, 1.163, 20.8], [0.219, 9.861, 20.358], [1.838, 8.038, 13.88], [2.906, 2.911, 22.687], [8.158, 9.909, 22.687], [8.155, 6.41, 22.686], [8.472, 8.002, 14.115], [6.92, 4.888, 17.348], [8.48, 1.467, 16.714], [0.775, 5.199, 15.823], [7.834, 4.661, 24.503], [5.434, 2.901, 22.494], [4.742, 4.557, 17.187], [0.183, 2.901, 22.492], [8.334, 4.474, 18.889], [7.374, 2.742, 19.375], [6.686, 2.908, 24.078], [3.184, 1.645, 19.074], [5.658, 3.139, 20.409], [5.41, 6.454, 20.44], [7.476, 4.886, 15.454], [0.722, 3.665, 17.333], [4.021, 4.661, 22.98], [0.387, 2.667, 20.412], [2.584, 8.159, 24.501], [5.434, 9.907, 22.493], [9.844, 2.855, 18.732], [9.272, 1.16, 22.974], [6.686, 6.409, 24.078], [2.906, 9.91, 22.686], [0.143, 4.661, 24.446], [4.021, 8.161, 22.977], [5.394, 1.161, 24.449], [0.142, 1.16, 24.448], [1.317, 2.13, 16.252], [7.764, 8.581, 19.179], [4.665, 3.109, 18.536], [9.272, 8.16, 22.974], [9.13, 3.817, 16.53], [6.23, 9.485, 15.229], [1.996, 10.286, 15.243], [1.88, 3.179, 19.046], [5.46, 4.016, 15.394], [8.415, 1.068, 18.687], [4.751, 6.26, 18.428], [0.868, 8.126, 16.442], [8.517, 2.598, 16.068], [5.038, 6.624, 16.226], [0.656, 8.931, 12.351], [3.597, 3.529, 13.457], [3.613, 2.034, 14.961], [2.103, 5.051, 15.583], [7.746, 2.898, 14.923], [4.284, 5.445, 12.379], [2.485, 6.472, 12.714], [2.344, 2.686, 12.342], [2.508, 7.432, 20.297], [0.993, 5.508, 11.939], [6.58, 6.512, 14.414], [4.359, 1.527, 20.664], [10.192, 6.658, 16.909], [5.782, 2.021, 14.766], [5.643, 7.218, 15.089], [7.524, 9.101, 15.412], [10.185, 9.177, 14.289], [5.424, 7.078, 17.519], [6.378, 7.933, 17.779], [5.829, 10.75, 15.326]]}, "run_times": ["melt and quench of 2 cells with the learned potential PET-MAD, 64 runs (174 atoms): 3,039 to 5,379 s each on 4 vCPUs (AMD EPYC).", "r²SCAN relaxation, 127 runs (174 atoms): 98 to 826 s each on 16 vCPUs (AMD EPYC, Intel Xeon).", "HSE06 single point, 4 runs (174 atoms): 584 to 919 s each on 16 vCPUs (AMD EPYC, Intel Xeon)."]}